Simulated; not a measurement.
{"material": "amorphous Hf₀.₈Zr₀.₂O₁.₂₂N₀.₅₂ on GaN", "family": "amorphous insulators on GaN and silicon carbide", "design": {"channel": "GaN", "host": "Hf", "guest": "Zr", "share": 0.2, "nitrogen": 0.3}, "what": "one periodic stack of amorphous Hf₀.₈Zr₀.₂O₁.₂₂N₀.₅₂ and GaN(0001), with two interfaces", "formula": "Ga120Hf32Zr8H18N144O53", "method": "Quenched from the melt with the learned potential PET-MAD, and partly relaxed in r²SCAN with the channel's inner planes held. The barriers use this stack's line-up, HSE06 edges for the channel, and dielectric-dependent PBE0 edges for the vibrating glass. The channel is two mirrored halves, whose backs are capped with hydrogen and face each other across a gap.", "check_against_measurements": {"summary": "Barriers for holes were compared with 18 photoemission values from three groups, mostly of simple oxides on GaN. A change of insulator within one group's values was 0.63 eV off, against 1.03 eV for predicting no change, but among the metal oxides alone it was hardly better than predicting no change. Barriers for electrons failed the same check (1.6 eV off, no better than no change), and oxynitrides, the interface's own dipole and the other properties are unchecked.", "properties": {"barrier for holes": {"bar": "missed, with an error in a change of 0.63 eV, where 0.5 was allowed and predicting no change gives 1.03", "least_change_taken_as_resolved": "0.65 eV"}}, "failed": {"barrier for electrons": "an error in a change of 1.63 eV, against a bar of 0.50 and 1.60 for predicting no change"}}, "known_limit": "Against 12 measured cases on GaN and SiC, ten of this method's conduction edges were within about 0.8 eV, as often high as low. MgO's was about 3 eV too low, and that of an oxide of Al and Ti 1.5 eV too high. So a change in the barrier for electrons between insulators was no better than predicting none.", "caveats": ["By our own rule, a cell is partly crystallised if its cations' strongest Bragg peak is over half a perfect crystal's. Glassy ones have 0.15 to 0.4 of it, and some lie between.", "The hybrid's gaps of these glasses can miss those of real films by about 2 eV either way. Silica's is 9.9 eV against a measured 8.9 (Afanas'ev and Stesmans, 2000), and MgO's barriers on GaN are 2.3 eV for holes and 0.1 for electrons, against a measured 1.2 and 2.8 (Supardan and colleagues, 2019)."], "against_photoemission": "This very pair wasn't compared. In the check's HfO₂ on GaN, the barrier for holes is 0.31 eV above the median of 2 series of measurements (whose values span 1.3 eV). Nitrogen moves the valence edge, and this design may miss by another amount.", "quench_ps": 13.8, "partly_crystallised": false, "strongest_bragg_peak_of_the_cations": 0.258, "barriers_ev": {"electrons": 1.031, "holes": 0.134}, "r2scan_gap_at_one_k_point_ev": 1.945, "largest_force_left_ev_angstrom": 0.073, "structure_from_learned_potential": {"lattice_angstrom": [[9.567, 5.524, 0.0], [-9.567, 5.524, 0.0], [0.0, 0.0, 44.63]], "sites_fractional": [["Ga", 0.993, 0.4974, 0.6266], ["Ga", 0.1627, 0.8321, 0.6322], ["Ga", 0.9944, 0.9978, 0.629], ["Ga", 0.1635, 0.3314, 0.6253], ["Ga", 0.3299, 0.6664, 0.6279], ["Ga", 0.3248, 0.1616, 0.6284], ["Ga", 0.4944, 0.4931, 0.6282], ["Ga", 0.6609, 0.8285, 0.626], ["Ga", 0.4963, 0.9958, 0.6308], ["Ga", 0.6636, 0.3297, 0.628], ["Ga", 0.8297, 0.6688, 0.6297], ["Ga", 0.8264, 0.1602, 0.63], ["N", 0.1614, 0.6653, 0.6148], ["N", 0.3301, 0.997, 0.6159], ["N", 0.1623, 0.1641, 0.6133], ["N", 0.3319, 0.5004, 0.614], ["N", 0.4946, 0.8314, 0.6138], ["N", 0.4949, 0.327, 0.6146], ["N", 0.6613, 0.6606, 0.6139], ["N", 0.8286, 0.9963, 0.6138], ["N", 0.6608, 0.1626, 0.615], ["N", 0.8277, 0.4996, 0.6146], ["N", 0.9978, 0.8313, 0.6147], ["N", 0.9928, 0.3294, 0.6145], ["Ga", 0.1661, 0.6675, 0.5707], ["Ga", 0.333, 0.9992, 0.5714], ["Ga", 0.1662, 0.1655, 0.5699], ["Ga", 0.334, 0.5008, 0.5701], ["Ga", 0.4993, 0.8337, 0.5702], ["Ga", 0.4992, 0.3323, 0.5705], ["Ga", 0.6665, 0.6657, 0.5703], ["Ga", 0.8336, 0.0001, 0.5703], ["Ga", 0.6656, 0.1655, 0.5709], ["Ga", 0.8323, 0.5004, 0.5704], ["Ga", 0.0003, 0.8331, 0.5711], ["Ga", 0.9982, 0.3322, 0.5702], ["N", 0.0, 0.5, 0.5561], ["N", 0.1667, 0.8333, 0.5561], ["N", 0.0, 0.0, 0.5561], ["N", 0.1667, 0.3333, 0.5561], ["N", 0.3333, 0.6667, 0.5561], ["N", 0.3333, 0.1667, 0.5561], ["N", 0.5, 0.5, 0.5561], ["N", 0.6667, 0.8333, 0.5561], ["N", 0.5, 0.0, 0.5561], ["N", 0.6667, 0.3333, 0.5561], ["N", 0.8333, 0.6667, 0.5561], ["N", 0.8333, 0.1667, 0.5561], ["Ga", 0.0, 0.5, 0.5123], ["Ga", 0.1667, 0.8333, 0.5123], ["Ga", 0.0, 0.0, 0.5123], ["Ga", 0.1667, 0.3333, 0.5123], ["Ga", 0.3333, 0.6667, 0.5123], ["Ga", 0.3333, 0.1667, 0.5123], ["Ga", 0.5, 0.5, 0.5123], ["Ga", 0.6667, 0.8333, 0.5123], ["Ga", 0.5, 0.0, 0.5123], ["Ga", 0.6667, 0.3333, 0.5123], ["Ga", 0.8333, 0.6667, 0.5123], ["Ga", 0.8333, 0.1667, 0.5123], ["N", 0.1667, 0.6667, 0.4979], ["N", 0.3333, 1.0, 0.4979], ["N", 0.1667, 0.1667, 0.4979], ["N", 0.3333, 0.5, 0.4979], ["N", 0.5, 0.8333, 0.4979], ["N", 0.5, 0.3333, 0.4979], ["N", 0.6667, 0.6667, 0.4979], ["N", 0.8333, 1.0, 0.4979], ["N", 0.6667, 0.1667, 0.4979], ["N", 0.8333, 0.5, 0.4979], ["N", 0.0, 0.8333, 0.4979], ["N", 1.0, 0.3333, 0.4979], ["Ga", 0.1667, 0.6667, 0.4541], ["Ga", 0.3333, 1.0, 0.4541], ["Ga", 0.1667, 0.1667, 0.4541], ["Ga", 0.3333, 0.5, 0.4541], ["Ga", 0.5, 0.8333, 0.4541], ["Ga", 0.5, 0.3333, 0.4541], ["Ga", 0.6667, 0.6667, 0.4541], ["Ga", 0.8333, 1.0, 0.4541], ["Ga", 0.6667, 0.1667, 0.4541], ["Ga", 0.8333, 0.5, 0.4541], ["Ga", 0.0, 0.8333, 0.4541], ["Ga", 1.0, 0.3333, 0.4541], ["N", 0.0, 0.5, 0.4398], ["N", 0.1667, 0.8333, 0.4398], ["N", 0.0, 0.0, 0.4398], ["N", 0.1667, 0.3333, 0.4398], ["N", 0.3333, 0.6667, 0.4398], ["N", 0.3333, 0.1667, 0.4398], ["N", 0.5, 0.5, 0.4398], ["N", 0.6667, 0.8333, 0.4398], ["N", 0.5, 0.0, 0.4398], ["N", 0.6667, 0.3333, 0.4398], ["N", 0.8333, 0.6667, 0.4398], ["N", 0.8333, 0.1667, 0.4398], ["Ga", 0.0, 0.5, 0.3959], ["Ga", 0.1667, 0.8333, 0.3959], ["Ga", 0.0, 0.0, 0.3959], ["Ga", 0.1667, 0.3333, 0.3959], ["Ga", 0.3333, 0.6667, 0.3959], ["Ga", 0.3333, 0.1667, 0.3959], ["Ga", 0.5, 0.5, 0.3959], ["Ga", 0.6667, 0.8333, 0.3959], ["Ga", 0.5, 0.0, 0.3959], ["Ga", 0.6667, 0.3333, 0.3959], ["Ga", 0.8333, 0.6667, 0.3959], ["Ga", 0.8333, 0.1667, 0.3959], ["N", 0.1667, 0.6667, 0.3816], ["N", 0.3333, 1.0, 0.3816], ["N", 0.1667, 0.1667, 0.3816], ["N", 0.3333, 0.5, 0.3816], ["N", 0.5, 0.8333, 0.3816], ["N", 0.5, 0.3333, 0.3816], ["N", 0.6667, 0.6667, 0.3816], ["N", 0.8333, 1.0, 0.3816], ["N", 0.6667, 0.1667, 0.3816], ["N", 0.8333, 0.5, 0.3816], ["N", 0.0, 0.8333, 0.3816], ["N", 1.0, 0.3333, 0.3816], ["H", 0.3333, 1.0, 0.3587], ["H", 0.1667, 0.1667, 0.3587], ["H", 0.3333, 0.5, 0.3587], ["H", 0.5, 0.8333, 0.3587], ["H", 0.6667, 0.6667, 0.3587], ["H", 0.6667, 0.1667, 0.3587], ["H", 0.8333, 0.5, 0.3587], ["H", 0.0, 0.8333, 0.3587], ["H", 1.0, 0.3333, 0.3587], ["Ga", 0.0017, 0.5017, 0.001], ["Ga", 0.1691, 0.8366, 0.0032], ["Ga", 0.0037, 0.0037, 0.0021], ["Ga", 0.166, 0.3369, 0.0025], ["Ga", 0.335, 0.6659, 0.0014], ["Ga", 0.3431, 0.1707, 0.0027], ["Ga", 0.5027, 0.508, 0.9975], ["Ga", 0.67, 0.8369, 0.9991], ["Ga", 0.508, 0.0029, 0.9993], ["Ga", 0.6719, 0.3395, 0.9988], ["Ga", 0.8369, 0.6717, 0.9996], ["Ga", 0.8348, 0.1704, 0.0011], ["N", 0.1682, 0.6675, 0.015], ["N", 0.3403, 0.0025, 0.015], ["N", 0.1733, 0.1718, 0.0148], ["N", 0.3356, 0.5004, 0.0146], ["N", 0.5033, 0.8342, 0.0143], ["N", 0.5073, 0.3435, 0.0135], ["N", 0.6693, 0.6707, 0.0137], ["N", 0.8352, 0.0028, 0.0144], ["N", 0.6688, 0.1721, 0.0144], ["N", 0.8359, 0.5043, 0.0143], ["N", 0.0017, 0.836, 0.0156], ["N", 0.0003, 0.3356, 0.0156], ["Ga", 0.1667, 0.6661, 0.0587], ["Ga", 0.3349, 0.0003, 0.0587], ["Ga", 0.1676, 0.1673, 0.0587], ["Ga", 0.3346, 0.5002, 0.0584], ["Ga", 0.5009, 0.8338, 0.0581], ["Ga", 0.5022, 0.3361, 0.0578], ["Ga", 0.6668, 0.6671, 0.0576], ["Ga", 0.8329, 0.9999, 0.0583], ["Ga", 0.6667, 0.1677, 0.0581], ["Ga", 0.8333, 0.5004, 0.058], ["Ga", 0.9995, 0.8329, 0.0589], ["Ga", 0.9997, 0.3336, 0.059], ["N", 0.0, 0.5, 0.0725], ["N", 0.1667, 0.8333, 0.0725], ["N", 0.0, 0.0, 0.0725], ["N", 0.1667, 0.3333, 0.0725], ["N", 0.3333, 0.6667, 0.0725], ["N", 0.3333, 0.1667, 0.0725], ["N", 0.5, 0.5, 0.0725], ["N", 0.6667, 0.8333, 0.0725], ["N", 0.5, 0.0, 0.0725], ["N", 0.6667, 0.3333, 0.0725], ["N", 0.8333, 0.6667, 0.0725], ["N", 0.8333, 0.1667, 0.0725], ["Ga", 0.0, 0.5, 0.1164], ["Ga", 0.1667, 0.8333, 0.1164], ["Ga", 0.0, 0.0, 0.1164], ["Ga", 0.1667, 0.3333, 0.1164], ["Ga", 0.3333, 0.6667, 0.1164], ["Ga", 0.3333, 0.1667, 0.1164], ["Ga", 0.5, 0.5, 0.1164], ["Ga", 0.6667, 0.8333, 0.1164], ["Ga", 0.5, 0.0, 0.1164], ["Ga", 0.6667, 0.3333, 0.1164], ["Ga", 0.8333, 0.6667, 0.1164], ["Ga", 0.8333, 0.1667, 0.1164], ["N", 0.1667, 0.6667, 0.1307], ["N", 0.3333, 1.0, 0.1307], ["N", 0.1667, 0.1667, 0.1307], ["N", 0.3333, 0.5, 0.1307], ["N", 0.5, 0.8333, 0.1307], ["N", 0.5, 0.3333, 0.1307], ["N", 0.6667, 0.6667, 0.1307], ["N", 0.8333, 1.0, 0.1307], ["N", 0.6667, 0.1667, 0.1307], ["N", 0.8333, 0.5, 0.1307], ["N", 0.0, 0.8333, 0.1307], ["N", 1.0, 0.3333, 0.1307], ["Ga", 0.1667, 0.6667, 0.1746], ["Ga", 0.3333, 1.0, 0.1746], ["Ga", 0.1667, 0.1667, 0.1746], ["Ga", 0.3333, 0.5, 0.1746], ["Ga", 0.5, 0.8333, 0.1746], ["Ga", 0.5, 0.3333, 0.1746], ["Ga", 0.6667, 0.6667, 0.1746], ["Ga", 0.8333, 1.0, 0.1746], ["Ga", 0.6667, 0.1667, 0.1746], ["Ga", 0.8333, 0.5, 0.1746], ["Ga", 0.0, 0.8333, 0.1746], ["Ga", 1.0, 0.3333, 0.1746], ["N", 0.0, 0.5, 0.1889], ["N", 0.1667, 0.8333, 0.1889], ["N", 0.0, 0.0, 0.1889], ["N", 0.1667, 0.3333, 0.1889], ["N", 0.3333, 0.6667, 0.1889], ["N", 0.3333, 0.1667, 0.1889], ["N", 0.5, 0.5, 0.1889], ["N", 0.6667, 0.8333, 0.1889], ["N", 0.5, 0.0, 0.1889], ["N", 0.6667, 0.3333, 0.1889], ["N", 0.8333, 0.6667, 0.1889], ["N", 0.8333, 0.1667, 0.1889], ["Ga", 0.0, 0.5, 0.2328], ["Ga", 0.1667, 0.8333, 0.2328], ["Ga", 0.0, 0.0, 0.2328], ["Ga", 0.1667, 0.3333, 0.2328], ["Ga", 0.3333, 0.6667, 0.2328], ["Ga", 0.3333, 0.1667, 0.2328], ["Ga", 0.5, 0.5, 0.2328], ["Ga", 0.6667, 0.8333, 0.2328], ["Ga", 0.5, 0.0, 0.2328], ["Ga", 0.6667, 0.3333, 0.2328], ["Ga", 0.8333, 0.6667, 0.2328], ["Ga", 0.8333, 0.1667, 0.2328], ["N", 0.1667, 0.6667, 0.2471], ["N", 0.3333, 1.0, 0.2471], ["N", 0.1667, 0.1667, 0.2471], ["N", 0.3333, 0.5, 0.2471], ["N", 0.5, 0.8333, 0.2471], ["N", 0.5, 0.3333, 0.2471], ["N", 0.6667, 0.6667, 0.2471], ["N", 0.8333, 1.0, 0.2471], ["N", 0.6667, 0.1667, 0.2471], ["N", 0.8333, 0.5, 0.2471], ["N", 0.0, 0.8333, 0.2471], ["N", 1.0, 0.3333, 0.2471], ["H", 0.3333, 1.0, 0.27], ["H", 0.1667, 0.1667, 0.27], ["H", 0.3333, 0.5, 0.27], ["H", 0.5, 0.8333, 0.27], ["H", 0.6667, 0.6667, 0.27], ["H", 0.6667, 0.1667, 0.27], ["H", 0.8333, 0.5, 0.27], ["H", 0.0, 0.8333, 0.27], ["H", 1.0, 0.3333, 0.27], ["O", 0.831, 0.574, 0.7864], ["Hf", 0.1458, 0.1777, 0.6929], ["Hf", 0.7895, 0.2125, 0.8724], ["Zr", 0.886, 0.4941, 0.8233], ["Hf", 0.0089, 0.8494, 0.694], ["O", 0.3253, 0.2797, 0.7246], ["O", 0.604, 0.0425, 0.8402], ["O", 0.8726, 0.3811, 0.9034], ["O", 0.5233, 0.597, 0.8989], ["O", 0.5287, 0.891, 0.7855], ["O", 0.1672, 0.3414, 0.6673], ["Hf", 0.505, 0.0276, 0.7559], ["O", 0.8388, 0.1737, 0.9598], ["N", 0.3572, 0.0238, 0.8504], ["Zr", 0.2481, 0.0905, 0.7566], ["Hf", 0.3353, 0.8373, 0.9403], ["Hf", 0.4204, 0.4205, 0.8074], ["N", 0.6939, 0.1759, 0.7814], ["O", 0.8502, 0.4182, 0.7368], ["Zr", 0.0954, 0.173, 0.8144], ["O", 0.8182, 0.0978, 0.7299], ["O", 0.6851, 0.8483, 0.9564], ["O", 0.2229, 0.3907, 0.8249], ["O", 0.679, 0.3472, 0.956], ["N", 0.7516, 0.5505, 0.8461], ["Hf", 0.6339, 0.6516, 0.6948], ["N", 0.6512, 0.4905, 0.7185], ["O", 0.3248, 0.6594, 0.96], ["N", 0.3541, 0.7365, 0.9032], ["O", 0.1069, 0.3328, 0.7227], ["N", 0.2924, 0.7438, 0.8428], ["Zr", 0.1536, 0.6348, 0.8805], ["N", 0.5101, 0.8848, 0.7273], ["Hf", 0.2892, 0.4341, 0.7447], ["O", 0.5219, 0.3107, 0.7904], ["N", 0.0145, 0.4501, 0.7862], ["O", 0.9609, 0.6844, 0.7247], ["O", 0.584, 0.5534, 0.7769], ["O", 0.6365, 0.8048, 0.6675], ["O", 0.6562, 0.9048, 0.8905], ["Hf", 0.0253, 0.8554, 0.934], ["O", 0.7287, 0.5517, 0.904], ["Zr", 0.498, 0.3071, 0.6956], ["Hf", 0.89, 0.7104, 0.8726], ["Hf", 0.5544, 0.7551, 0.7567], ["N", 0.1011, 0.0926, 0.8555], ["N", 0.5213, 0.9979, 0.9568], ["O", 0.8626, 0.112, 0.8423], ["Hf", 0.0474, 0.6092, 0.7541], ["N", 0.7403, 0.8489, 0.7863], ["N", 0.8455, 0.681, 0.9571], ["Zr", 0.5252, 0.176, 0.9303], ["Hf", 0.8549, 0.5173, 0.9329], ["O", 0.1781, 0.7268, 0.7871], ["O", 0.259, 0.2817, 0.7778], ["Hf", 0.3225, 0.827, 0.6996], ["N", 0.7245, 0.8213, 0.7245], ["N", 0.8248, 0.6762, 0.6733], ["O", 0.7354, 0.3082, 0.8392], ["O", 0.3085, 0.961, 0.7339], ["Hf", 0.2084, 0.1937, 0.9412], ["Zr", 0.4622, 0.9181, 0.8746], ["Hf", 0.3488, 0.5454, 0.9239], ["Hf", 0.9034, 1.0, 0.8742], ["N", 0.4284, 0.301, 0.8429], ["N", 0.904, 0.1498, 0.9041], ["O", 0.1496, 0.33, 0.9602], ["O", 0.497, 0.4763, 0.6701], ["O", 0.9778, 0.4857, 0.6706], ["N", 0.168, 0.838, 0.675], ["O", 0.9817, 0.4769, 0.9595], ["Hf", 0.6674, 0.4172, 0.7586], ["O", 0.4537, 0.5869, 0.7243], ["N", 0.0719, 0.0153, 0.7304], ["N", 0.8684, 0.8396, 0.9055], ["N", 0.0266, 0.6925, 0.9062], ["O", 0.1619, 0.0424, 0.912], ["O", 0.5414, 0.5871, 0.8342], ["Hf", 0.5209, 0.1751, 0.8226], ["O", 0.493, 0.9644, 0.6726], ["O", 0.3618, 0.9847, 0.9089], ["O", 0.3804, 0.0315, 0.7905], ["O", 0.0336, 0.7291, 0.8409], ["Hf", 0.7052, 0.0145, 0.9291], ["N", 0.932, 0.1339, 0.7845], ["Hf", 0.882, 0.2644, 0.7603], ["O", 0.1722, 0.837, 0.9615], ["Hf", 0.144, 0.4933, 0.6893], ["O", 0.3048, 0.6595, 0.67], ["O", 0.3161, 0.1804, 0.6711], ["O", 0.1505, 0.4804, 0.9073], ["Hf", 0.5632, 0.4677, 0.8717], ["O", 0.6693, 0.3426, 0.6708], ["Hf", 0.2023, 0.5602, 0.8119], ["Hf", 0.8305, 0.5144, 0.6951], ["O", 0.044, 0.4887, 0.8467], ["N", 0.1941, 0.6205, 0.7257], ["O", 0.3642, 0.1849, 0.9608], ["Hf", 0.7223, 0.0216, 0.8056], ["O", 0.5043, 0.5477, 0.9565], ["N", 0.6313, 0.1216, 0.9011], ["O", 0.7953, 0.1313, 0.6699], ["O", 0.541, 0.2201, 0.7344], ["Hf", 0.6883, 0.6933, 0.9306], ["Hf", 0.8822, 0.9744, 0.7509], ["Hf", 0.727, 0.6798, 0.8109], ["O", 0.353, 0.5718, 0.7809], ["Hf", 0.2226, 0.8667, 0.8208], ["O", 0.1337, 0.0172, 0.7949], ["Hf", 0.9907, 0.3234, 0.9314], ["Hf", 0.676, 0.9691, 0.6949], ["N", 0.0061, 0.0097, 0.6708], ["Zr", 0.2935, 0.1416, 0.8737], ["O", 0.2862, 0.3407, 0.9106], ["O", 0.4885, 0.286, 0.8989], ["O", 0.0359, 0.0164, 0.9614], ["O", 0.8345, 0.8278, 0.8447]]}, "structure_after_r2scan": {"lattice_angstrom": [[9.567, 5.524, 0.0], [-9.567, 5.524, 0.0], [0.0, 0.0, 44.63]], "sites_fractional": [["Ga", 0.9942, 0.4977, 0.6265], ["Ga", 0.1649, 0.8325, 0.6317], ["Ga", 0.996, 0.9984, 0.6285], ["Ga", 0.1642, 0.3319, 0.6248], ["Ga", 0.3312, 0.6665, 0.6277], ["Ga", 0.3266, 0.1628, 0.6282], ["Ga", 0.4962, 0.4945, 0.6284], ["Ga", 0.6623, 0.8293, 0.6264], ["Ga", 0.4981, 0.9961, 0.6308], ["Ga", 0.6646, 0.3303, 0.628], ["Ga", 0.8309, 0.6692, 0.6298], ["Ga", 0.8273, 0.1602, 0.6297], ["N", 0.1627, 0.6649, 0.6144], ["N", 0.3323, 0.9983, 0.6156], ["N", 0.1641, 0.1652, 0.6129], ["N", 0.3333, 0.5007, 0.6138], ["N", 0.4961, 0.8316, 0.6138], ["N", 0.4967, 0.3285, 0.6143], ["N", 0.6627, 0.6618, 0.6139], ["N", 0.8292, 0.9964, 0.6135], ["N", 0.662, 0.1633, 0.6148], ["N", 0.829, 0.4999, 0.6145], ["N", 0.9991, 0.8314, 0.6144], ["N", 0.9934, 0.3296, 0.6141], ["Ga", 0.1663, 0.6675, 0.5707], ["Ga", 0.3333, 0.9993, 0.5715], ["Ga", 0.1664, 0.1657, 0.5698], ["Ga", 0.3343, 0.501, 0.5701], ["Ga", 0.4995, 0.8338, 0.5704], ["Ga", 0.4995, 0.3325, 0.5706], ["Ga", 0.6667, 0.666, 0.5705], ["Ga", 0.8334, 1.0, 0.5704], ["Ga", 0.6656, 0.1656, 0.571], ["Ga", 0.8325, 0.5006, 0.5705], ["Ga", 0.0004, 0.833, 0.5711], ["Ga", 0.9981, 0.3322, 0.5703], ["N", 0.0, 0.5, 0.5561], ["N", 0.1667, 0.8333, 0.5561], ["N", 0.0, 0.0, 0.5561], ["N", 0.1667, 0.3333, 0.5561], ["N", 0.3333, 0.6667, 0.5561], ["N", 0.3333, 0.1667, 0.5561], ["N", 0.5, 0.5, 0.5561], ["N", 0.6667, 0.8333, 0.5561], ["N", 0.5, 0.0, 0.5561], ["N", 0.6667, 0.3333, 0.5561], ["N", 0.8333, 0.6667, 0.5561], ["N", 0.8333, 0.1667, 0.5561], ["Ga", 0.0, 0.5, 0.5123], ["Ga", 0.1667, 0.8333, 0.5123], ["Ga", 0.0, 0.0, 0.5123], ["Ga", 0.1667, 0.3333, 0.5123], ["Ga", 0.3333, 0.6667, 0.5123], ["Ga", 0.3333, 0.1667, 0.5123], ["Ga", 0.5, 0.5, 0.5123], ["Ga", 0.6667, 0.8333, 0.5123], ["Ga", 0.5, 0.0, 0.5123], ["Ga", 0.6667, 0.3333, 0.5123], ["Ga", 0.8333, 0.6667, 0.5123], ["Ga", 0.8333, 0.1667, 0.5123], ["N", 0.1667, 0.6667, 0.4979], ["N", 0.3333, 1.0, 0.4979], ["N", 0.1667, 0.1667, 0.4979], ["N", 0.3333, 0.5, 0.4979], ["N", 0.5, 0.8333, 0.4979], ["N", 0.5, 0.3333, 0.4979], ["N", 0.6667, 0.6667, 0.4979], ["N", 0.8333, 1.0, 0.4979], ["N", 0.6667, 0.1667, 0.4979], ["N", 0.8333, 0.5, 0.4979], ["N", 0.0, 0.8333, 0.4979], ["N", 1.0, 0.3333, 0.4979], ["Ga", 0.1667, 0.6667, 0.4541], ["Ga", 0.3333, 1.0, 0.4541], ["Ga", 0.1667, 0.1667, 0.4541], ["Ga", 0.3333, 0.5, 0.4541], ["Ga", 0.5, 0.8333, 0.4541], ["Ga", 0.5, 0.3333, 0.4541], ["Ga", 0.6667, 0.6667, 0.4541], ["Ga", 0.8333, 1.0, 0.4541], ["Ga", 0.6667, 0.1667, 0.4541], ["Ga", 0.8333, 0.5, 0.4541], ["Ga", 0.0, 0.8333, 0.4541], ["Ga", 1.0, 0.3333, 0.4541], ["N", 0.0, 0.5, 0.4398], ["N", 0.1667, 0.8333, 0.4398], ["N", 0.0, 0.0, 0.4398], ["N", 0.1667, 0.3333, 0.4398], ["N", 0.3333, 0.6667, 0.4398], ["N", 0.3333, 0.1667, 0.4398], ["N", 0.5, 0.5, 0.4398], ["N", 0.6667, 0.8333, 0.4398], ["N", 0.5, 0.0, 0.4398], ["N", 0.6667, 0.3333, 0.4398], ["N", 0.8333, 0.6667, 0.4398], ["N", 0.8333, 0.1667, 0.4398], ["Ga", 0.0, 0.5, 0.3959], ["Ga", 0.1667, 0.8333, 0.3959], ["Ga", 0.0, 0.0, 0.3959], ["Ga", 0.1667, 0.3333, 0.3959], ["Ga", 0.3333, 0.6667, 0.3959], ["Ga", 0.3333, 0.1667, 0.3959], ["Ga", 0.5, 0.5, 0.3959], ["Ga", 0.6667, 0.8333, 0.3959], ["Ga", 0.5, 0.0, 0.3959], ["Ga", 0.6667, 0.3333, 0.3959], ["Ga", 0.8333, 0.6667, 0.3959], ["Ga", 0.8333, 0.1667, 0.3959], ["N", 0.1667, 0.6667, 0.3816], ["N", 0.3333, 1.0, 0.3816], ["N", 0.1667, 0.1667, 0.3816], ["N", 0.3333, 0.5, 0.3816], ["N", 0.5, 0.8333, 0.3816], ["N", 0.5, 0.3333, 0.3816], ["N", 0.6667, 0.6667, 0.3816], ["N", 0.8333, 1.0, 0.3816], ["N", 0.6667, 0.1667, 0.3816], ["N", 0.8333, 0.5, 0.3816], ["N", 0.0, 0.8333, 0.3816], ["N", 1.0, 0.3333, 0.3816], ["H", 0.3333, 1.0, 0.3587], ["H", 0.1667, 0.1667, 0.3587], ["H", 0.3333, 0.5, 0.3587], ["H", 0.5, 0.8333, 0.3587], ["H", 0.6667, 0.6667, 0.3587], ["H", 0.6667, 0.1667, 0.3587], ["H", 0.8333, 0.5, 0.3587], ["H", 0.0, 0.8333, 0.3587], ["H", 1.0, 0.3333, 0.3587], ["Ga", 0.001, 0.501, 0.0003], ["Ga", 0.1689, 0.8357, 0.0031], ["Ga", 0.0032, 0.0024, 0.002], ["Ga", 0.1671, 0.3372, 0.0016], ["Ga", 0.3353, 0.6652, 0.001], ["Ga", 0.343, 0.1696, 0.0016], ["Ga", 0.5039, 0.5094, 0.9964], ["Ga", 0.6717, 0.8352, 0.0006], ["Ga", 0.5073, 0.0004, 0.9992], ["Ga", 0.6709, 0.3374, 0.9986], ["Ga", 0.8364, 0.6711, 0.9985], ["Ga", 0.8356, 0.1697, 0.002], ["N", 0.168, 0.6663, 0.0148], ["N", 0.3401, 0.0022, 0.0149], ["N", 0.1739, 0.1718, 0.0143], ["N", 0.3362, 0.5001, 0.0143], ["N", 0.5032, 0.8326, 0.0146], ["N", 0.5064, 0.3425, 0.0129], ["N", 0.6694, 0.668, 0.0141], ["N", 0.8371, 0.0033, 0.0152], ["N", 0.6683, 0.1707, 0.0144], ["N", 0.8353, 0.503, 0.0139], ["N", 0.0019, 0.8352, 0.0155], ["N", 0.0022, 0.3363, 0.0154], ["Ga", 0.1666, 0.6659, 0.0584], ["Ga", 0.3349, 0.0005, 0.0585], ["Ga", 0.1678, 0.1675, 0.0583], ["Ga", 0.3347, 0.5002, 0.058], ["Ga", 0.5006, 0.8335, 0.0581], ["Ga", 0.502, 0.3362, 0.0573], ["Ga", 0.6668, 0.6662, 0.0576], ["Ga", 0.8334, 0.0, 0.0586], ["Ga", 0.6663, 0.1674, 0.058], ["Ga", 0.8332, 0.5005, 0.0576], ["Ga", 0.9992, 0.8327, 0.0587], ["Ga", 0.0003, 0.334, 0.0587], ["N", 0.0, 0.5, 0.0725], ["N", 0.1667, 0.8333, 0.0725], ["N", 0.0, 0.0, 0.0725], ["N", 0.1667, 0.3333, 0.0725], ["N", 0.3333, 0.6667, 0.0725], ["N", 0.3333, 0.1667, 0.0725], ["N", 0.5, 0.5, 0.0725], ["N", 0.6667, 0.8333, 0.0725], ["N", 0.5, 0.0, 0.0725], ["N", 0.6667, 0.3333, 0.0725], ["N", 0.8333, 0.6667, 0.0725], ["N", 0.8333, 0.1667, 0.0725], ["Ga", 0.0, 0.5, 0.1164], ["Ga", 0.1667, 0.8333, 0.1164], ["Ga", 0.0, 0.0, 0.1164], ["Ga", 0.1667, 0.3333, 0.1164], ["Ga", 0.3333, 0.6667, 0.1164], ["Ga", 0.3333, 0.1667, 0.1164], ["Ga", 0.5, 0.5, 0.1164], ["Ga", 0.6667, 0.8333, 0.1164], ["Ga", 0.5, 0.0, 0.1164], ["Ga", 0.6667, 0.3333, 0.1164], ["Ga", 0.8333, 0.6667, 0.1164], ["Ga", 0.8333, 0.1667, 0.1164], ["N", 0.1667, 0.6667, 0.1307], ["N", 0.3333, 1.0, 0.1307], ["N", 0.1667, 0.1667, 0.1307], ["N", 0.3333, 0.5, 0.1307], ["N", 0.5, 0.8333, 0.1307], ["N", 0.5, 0.3333, 0.1307], ["N", 0.6667, 0.6667, 0.1307], ["N", 0.8333, 1.0, 0.1307], ["N", 0.6667, 0.1667, 0.1307], ["N", 0.8333, 0.5, 0.1307], ["N", 0.0, 0.8333, 0.1307], ["N", 1.0, 0.3333, 0.1307], ["Ga", 0.1667, 0.6667, 0.1746], ["Ga", 0.3333, 1.0, 0.1746], ["Ga", 0.1667, 0.1667, 0.1746], ["Ga", 0.3333, 0.5, 0.1746], ["Ga", 0.5, 0.8333, 0.1746], ["Ga", 0.5, 0.3333, 0.1746], ["Ga", 0.6667, 0.6667, 0.1746], ["Ga", 0.8333, 1.0, 0.1746], ["Ga", 0.6667, 0.1667, 0.1746], ["Ga", 0.8333, 0.5, 0.1746], ["Ga", 0.0, 0.8333, 0.1746], ["Ga", 1.0, 0.3333, 0.1746], ["N", 0.0, 0.5, 0.1889], ["N", 0.1667, 0.8333, 0.1889], ["N", 0.0, 0.0, 0.1889], ["N", 0.1667, 0.3333, 0.1889], ["N", 0.3333, 0.6667, 0.1889], ["N", 0.3333, 0.1667, 0.1889], ["N", 0.5, 0.5, 0.1889], ["N", 0.6667, 0.8333, 0.1889], ["N", 0.5, 0.0, 0.1889], ["N", 0.6667, 0.3333, 0.1889], ["N", 0.8333, 0.6667, 0.1889], ["N", 0.8333, 0.1667, 0.1889], ["Ga", 0.0, 0.5, 0.2328], ["Ga", 0.1667, 0.8333, 0.2328], ["Ga", 0.0, 0.0, 0.2328], ["Ga", 0.1667, 0.3333, 0.2328], ["Ga", 0.3333, 0.6667, 0.2328], ["Ga", 0.3333, 0.1667, 0.2328], ["Ga", 0.5, 0.5, 0.2328], ["Ga", 0.6667, 0.8333, 0.2328], ["Ga", 0.5, 0.0, 0.2328], ["Ga", 0.6667, 0.3333, 0.2328], ["Ga", 0.8333, 0.6667, 0.2328], ["Ga", 0.8333, 0.1667, 0.2328], ["N", 0.1667, 0.6667, 0.2471], ["N", 0.3333, 1.0, 0.2471], ["N", 0.1667, 0.1667, 0.2471], ["N", 0.3333, 0.5, 0.2471], ["N", 0.5, 0.8333, 0.2471], ["N", 0.5, 0.3333, 0.2471], ["N", 0.6667, 0.6667, 0.2471], ["N", 0.8333, 1.0, 0.2471], ["N", 0.6667, 0.1667, 0.2471], ["N", 0.8333, 0.5, 0.2471], ["N", 0.0, 0.8333, 0.2471], ["N", 1.0, 0.3333, 0.2471], ["H", 0.3333, 1.0, 0.27], ["H", 0.1667, 0.1667, 0.27], ["H", 0.3333, 0.5, 0.27], ["H", 0.5, 0.8333, 0.27], ["H", 0.6667, 0.6667, 0.27], ["H", 0.6667, 0.1667, 0.27], ["H", 0.8333, 0.5, 0.27], ["H", 0.0, 0.8333, 0.27], ["H", 1.0, 0.3333, 0.27], ["O", 0.837, 0.5737, 0.7864], ["Hf", 0.1466, 0.1792, 0.6921], ["Hf", 0.7847, 0.1983, 0.8729], ["Zr", 0.8846, 0.4856, 0.8232], ["Hf", 0.0137, 0.8502, 0.6933], ["O", 0.3262, 0.2811, 0.7236], ["O", 0.6012, 0.0319, 0.841], ["O", 0.8611, 0.3697, 0.9036], ["O", 0.5109, 0.5835, 0.8974], ["O", 0.5282, 0.8902, 0.7854], ["O", 0.1657, 0.3416, 0.6663], ["Hf", 0.5029, 0.0244, 0.7563], ["O", 0.8414, 0.1722, 0.9609], ["N", 0.3569, 0.0191, 0.8501], ["Zr", 0.2504, 0.0915, 0.7549], ["Hf", 0.3312, 0.8303, 0.9399], ["Hf", 0.4267, 0.4202, 0.8071], ["N", 0.6922, 0.1733, 0.7809], ["O", 0.8517, 0.4179, 0.7365], ["Zr", 0.099, 0.1758, 0.812], ["O", 0.8344, 0.0993, 0.7295], ["O", 0.6956, 0.8489, 0.9597], ["O", 0.2293, 0.3916, 0.8239], ["O", 0.6739, 0.3395, 0.9559], ["N", 0.7527, 0.5433, 0.8456], ["Hf", 0.6389, 0.6536, 0.6955], ["N", 0.6539, 0.4896, 0.7181], ["O", 0.3209, 0.6562, 0.9596], ["N", 0.3453, 0.7317, 0.9022], ["O", 0.1132, 0.3361, 0.7218], ["N", 0.2913, 0.7399, 0.8422], ["Zr", 0.1467, 0.623, 0.8807], ["N", 0.5166, 0.8881, 0.727], ["Hf", 0.2936, 0.4363, 0.7444], ["O", 0.5268, 0.3103, 0.7904], ["N", 0.0192, 0.4482, 0.7851], ["O", 0.9633, 0.6855, 0.7242], ["O", 0.5896, 0.5529, 0.7765], ["O", 0.6421, 0.8065, 0.6677], ["O", 0.6541, 0.8559, 0.9032], ["Hf", 0.022, 0.8476, 0.9345], ["O", 0.7266, 0.5552, 0.9035], ["Zr", 0.4997, 0.3084, 0.6958], ["Hf", 0.8919, 0.704, 0.8723], ["Hf", 0.5581, 0.7561, 0.757], ["N", 0.1152, 0.0943, 0.8518], ["N", 0.5182, 0.9919, 0.9568], ["O", 0.8584, 0.0954, 0.8442], ["Hf", 0.0498, 0.6094, 0.7539], ["N", 0.74, 0.847, 0.7869], ["N", 0.8465, 0.6813, 0.9562], ["Zr", 0.5234, 0.1671, 0.9296], ["Hf", 0.8441, 0.5126, 0.9332], ["O", 0.1822, 0.7272, 0.7862], ["O", 0.2653, 0.2822, 0.7771], ["Hf", 0.3271, 0.8282, 0.6994], ["N", 0.7319, 0.8236, 0.7252], ["N", 0.8284, 0.6761, 0.6729], ["O", 0.7347, 0.2982, 0.8393], ["O", 0.3092, 0.9574, 0.7329], ["Hf", 0.2029, 0.1879, 0.9407], ["Zr", 0.4467, 0.915, 0.8737], ["Hf", 0.3445, 0.5347, 0.9238], ["Hf", 0.9323, 0.0062, 0.875], ["N", 0.4311, 0.2962, 0.8423], ["N", 0.9016, 0.1432, 0.9043], ["O", 0.1538, 0.3325, 0.959], ["O", 0.5013, 0.4802, 0.6698], ["O", 0.9796, 0.4867, 0.6699], ["N", 0.1714, 0.8372, 0.6741], ["O", 0.9762, 0.4741, 0.959], ["Hf", 0.6707, 0.4174, 0.7585], ["O", 0.4587, 0.5886, 0.7242], ["N", 0.0779, 0.0171, 0.7278], ["N", 0.8787, 0.8359, 0.9041], ["N", 0.0251, 0.6837, 0.9062], ["O", 0.1438, 0.0425, 0.9094], ["O", 0.5468, 0.5853, 0.8341], ["Hf", 0.5212, 0.1731, 0.8223], ["O", 0.4956, 0.964, 0.672], ["O", 0.3518, 0.9843, 0.9093], ["O", 0.3731, 0.0301, 0.7904], ["O", 0.0343, 0.7186, 0.8406], ["Hf", 0.7056, 0.0083, 0.9322], ["N", 0.9281, 0.1325, 0.785], ["Hf", 0.8815, 0.2614, 0.76], ["O", 0.1732, 0.8348, 0.9616], ["Hf", 0.1453, 0.4939, 0.6891], ["O", 0.3061, 0.6581, 0.6694], ["O", 0.319, 0.1844, 0.6701], ["O", 0.1467, 0.4678, 0.9064], ["Hf", 0.5643, 0.4632, 0.8715], ["O", 0.6705, 0.3435, 0.6703], ["Hf", 0.2044, 0.5567, 0.8114], ["Hf", 0.8326, 0.5136, 0.6952], ["O", 0.0437, 0.4795, 0.8458], ["N", 0.1961, 0.6216, 0.7251], ["O", 0.3597, 0.1766, 0.9593], ["Hf", 0.7225, 0.0176, 0.8062], ["O", 0.5012, 0.5486, 0.9556], ["N", 0.6223, 0.0928, 0.9006], ["O", 0.7973, 0.1302, 0.6694], ["O", 0.5372, 0.2191, 0.7345], ["Hf", 0.683, 0.7097, 0.9262], ["Hf", 0.8937, 0.974, 0.7523], ["Hf", 0.7333, 0.6798, 0.8111], ["O", 0.3578, 0.5733, 0.7805], ["Hf", 0.2219, 0.8575, 0.8208], ["O", 0.1094, 0.0142, 0.7888], ["Hf", 0.9843, 0.32, 0.9311], ["Hf", 0.6856, 0.9703, 0.6959], ["N", 0.0086, 0.0098, 0.6699], ["Zr", 0.2968, 0.1395, 0.874], ["O", 0.2885, 0.3308, 0.9095], ["O", 0.4995, 0.2814, 0.8978], ["O", 0.0354, 0.012, 0.9615], ["O", 0.8481, 0.8289, 0.8446]]}, "definitions": "The barrier for holes is the channel's valence edge less the insulator's, and that for electrons is the insulator's conduction edge less the channel's. By our own rule, the glass's valence edge passes over one filled level for every 20 anions, which in oxides usually puts it 0.2 to 0.7 eV under the highest, and with nitrogen can put it further. Its conduction edge passes over up to as many empty levels that are spread over fewer than ten atoms.", "run_times": ["r²SCAN and HSE06 on the channel's crystal (4 atoms): 11 s on 16 vCPUs (Intel Xeon).", "melt, quench and vibrations of the glass with PET-MAD, 6 runs (96 atoms): 1,686 to 1,730 s each on 4 vCPUs (AMD EPYC).", "r²SCAN relaxation of the glass in the DFT code, 6 runs (96 atoms): 181 to 949 s each on 16 vCPUs (AMD EPYC, Intel Xeon).", "levels of the glass in the DFT code, once with HSE06 and twice with dielectric-dependent PBE0, 6 runs (96 atoms): 407 to 654 s each on 16 vCPUs (AMD EPYC, Intel Xeon).", "melt and quench of the insulator on the channel with PET-MAD, 10 runs (285 atoms): 857 to 1,638 s each on 16 vCPUs (AMD EPYC, Intel Xeon).", "r²SCAN relaxation of the stack in the DFT code, 10 runs (375 atoms): 457 to 1,540 s each on 16 vCPUs (Intel Xeon)."]}